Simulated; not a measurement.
{"formula": "Tl2SbI5", "space_group": "C2/m", "property": "relaxed structure and formation energy", "method": {"name": "r²SCAN+rVV10", "program": "our DFT code"}, "notes": ["DFT took every step of the relaxation. No distortion of lower symmetry was looked for, except any that an order of spins or orbitals brings, so the crystal may be unstable against one.", "The values with spin–orbit coupling rest on a further run, with no atom moved. All the others leave it out. In our tests on six compounds, our DFT code and VASP differed by 0.01 eV per atom on average in the coupling's effect on the formation energy.", "The hull is built from a list of measured and predicted phases of these elements, in the same method. Most of those were relaxed by a learned potential and then loosely by DFT, which in a few left the potential's cell as it was.", "Without spin–orbit coupling, which lowers free atoms of Tl, Pb, Bi and Po, the cohesive energy is too high.", "A label such as I1 counts that element's sites, in the structure's order.", "The formation energy is relative to hcp Tl, rhombohedral Sb and solid I₂.", "Our list of phases has no other structure of this formula, so none was compared.", "Its two gaps alone don't show whether spin–orbit coupling has inverted the bands.", "With spin–orbit coupling a gap in r²SCAN+rVV10 is usually too narrow, unless the bands are inverted, so it needn't be nearer the real one than the gap without."], "caution": "Some of these results are doubtful; see the notes after them.", "values": {"formation_energy_eV_per_atom": -0.471, "energy_above_hull_meV_per_atom": 88, "cohesive_energy_eV_per_atom": 2.32, "band_gap_eV": 0.42, "gap_is_direct": false, "least_direct_gap_eV": 0.54, "density_g_per_cm3": 5.59, "volume_Å3_per_atom": 43.25, "magnetic_order": "none", "formation_energy_with_spin_orbit_eV_per_atom": -0.421, "band_gap_with_spin_orbit_eV": 0.32, "least_direct_gap_with_spin_orbit_eV": 0.45, "dimensions_of_bonding": 3, "is_polar": false, "nearest_neighbours_Å": {"Sb–I": 3.0, "Tl–I": 3.44}, "neighbours": {"Tl": "5 I at 3.44 to 3.51 Å", "Sb": "6 I (4 at 3.00 and 2 at 3.01 Å) [SbI₆ octahedron, angles 86 to 94°]", "I1": "2 Sb at 3.00 Å (180° apart) and 2 Tl at 3.48 Å", "I2": "1 Sb at 3.00 Å and 2 Tl at 3.45 and 3.51 Å", "I3": "1 Sb at 3.01 Å and 2 Tl at 3.44 Å"}, "lowest_mixture_of_other_formulas": [{"formula": "Tl3Sb2I9", "space_group": "P2_1/c", "share_of_atoms": 0.583, "formation_energy_eV_per_atom": -0.533, "structure_is_by_analogy": true}, {"formula": "Tl3SbI6", "space_group": "P2_1/c", "share_of_atoms": 0.417, "formation_energy_eV_per_atom": -0.594, "structure_is_by_analogy": true}], "energy_above_that_mixture_meV_per_atom": 88}, "structure": {"cell": {"a": 13.131, "b": 6.006, "c": 9.79, "beta": 116.32}, "sites": [["Tl", "4i", 0.2477, 0, 0.6636], ["Sb", "2a", 0, 0, 0], ["I", "2b", 0, 0.5, 0], ["I", "4i", 0.006, 0, 0.3104], ["I", "4i", 0.255, 0, 0.1669]], "relaxed_in": "r²SCAN+rVV10", "before_relaxation": {"source": "a calculated one from the Alexandria database", "space_group": "C2", "cell": {"a": 15.037, "b": 6.799, "c": 10.159, "beta": 124.6}, "sites": [["Tl", "4c", 0.1971, 0, 0.7563], ["Sb", "2a", 0, 0.0286, 0], ["I", "2a", 0, 0.4465, 0], ["I", "4c", 0.0582, 0.9741, 0.336], ["I", "4c", 0.2406, 0.0017, 0.1376]]}}, "notes_on_the_results": {"notes": ["With a gap as narrow as this crystal's, r²SCAN+rVV10 can put the wrong valley lowest, as it does in Ge.", "The crystal's relaxation began in space group C2 with 8 atoms in the primitive cell, and ended within 0.03 Å of the higher symmetry of space group C2/m.", "Through its 5 I, Tl shares edges with 1 Tl and 2 Sb, and corners with 3 Tl (Tl–I–Tl 122 to 180°) and 2 Sb. Through its 6 I, Sb shares edges with 4 Tl, and corners with 4 Tl and 2 Sb (Sb–I–Sb 180°).", "Started from a learned potential's guess instead, DFT relaxes the crystal into another form, which isn't clearly lower.", "No moments survive from a start with parallel spins.", "The band gap is indirect, from the zone-boundary point k = (0.5, 0.5, −0.5) to the zone-boundary point k = (0.5, 0.5, 0). The least direct gap lies at a point near k = (0, 0.49, 0.5). Here k is in the reciprocal axes of the conventional cell.", "In r²SCAN+rVV10, a gap as narrow as this crystal's is often half the real one, or less."], "on_the_method": {"known_error": "On compounds with a large volume per atom in our tests, it missed measured formation enthalpies by 0.06 eV per atom and volumes by 1.7% on average. Its competing phases and elements may have used any of our builds. Put on one zero, their energies agreed within 0.13 meV per atom in nine of ten, but about one magnetic run in fifty ended in another state."}}, "run_times": {"relaxation_and_ground_state": ["The learned potential PET-MAD, first guess at the structure, which DFT may not use (8 atoms): 15 s on 4 vCPUs (Intel Xeon).", "Our DFT code, r²SCAN+rVV10 single point, 3 runs (8 atoms): from 14 s (45 k-points) to 32 s (30 k-points, spin-polarised) on 4 vCPUs (Intel Xeon), summing to 73 s.", "Our DFT code, r²SCAN+rVV10 relaxation, 6 runs (8 atoms): from 10 s (36 k-points, 2 steps) to 44 s (36 k-points, 16 steps) on 16 vCPUs (Intel Xeon), summing to 2.8 min.", "Our DFT code, r²SCAN+rVV10 relaxation, 3 runs (8 atoms): from 30 s (30 k-points, 5 steps) to 47 s (18 k-points, 14 steps) on 4 vCPUs (Intel Xeon), summing to 1.9 min.", "Our DFT code, r²SCAN+rVV10 single point with band energies, 2 runs (8 atoms, 72 k-points): 21 s (bands at 56 k-points) and 31 s (bands at 136 k-points) on 16 vCPUs (Intel Xeon).", "Our DFT code, r²SCAN+rVV10 single point with band energies (8 atoms, 72 k-points, bands at 17 k-points): 24 s on 4 vCPUs (Intel Xeon).", "Our DFT code, r²SCAN+rVV10+SOC single point with band energies, 2 runs (8 atoms, 45 k-points): 18 s (bands at 12 k-points) and 22 s (with a search for the band edges over many further k-points) on 16 vCPUs (Intel Xeon).", "Together these used 84 vCPU-minutes."]}}